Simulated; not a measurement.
{"material": "amorphous Al₀.₆Hf₀.₄O₁.₀₃N₀.₄₄ on GaN", "family": "amorphous insulators on GaN and silicon carbide", "design": {"channel": "GaN", "host": "Al", "guest": "Hf", "share": 0.4, "nitrogen": 0.3}, "what": "one periodic stack of amorphous Al₀.₆Hf₀.₄O₁.₀₃N₀.₄₄ and GaN(0001), with two interfaces", "formula": "Al30Ga120Hf20H18N144O58", "method": "Quenched from the melt with the learned potential PET-MAD, and partly relaxed in r²SCAN with the channel's inner planes held. The barriers use this stack's line-up, HSE06 edges for the channel, and dielectric-dependent PBE0 edges for the vibrating glass. The channel is two mirrored halves, whose backs are capped with hydrogen and face each other across a gap.", "check_against_measurements": {"summary": "Barriers for holes were compared with 18 photoemission values from three groups, mostly of simple oxides on GaN. A change of insulator within one group's values was 0.63 eV off, against 1.03 eV for predicting no change, but among the metal oxides alone it was hardly better than predicting no change. Barriers for electrons failed the same check (1.6 eV off, no better than no change), and oxynitrides, the interface's own dipole and the other properties are unchecked.", "properties": {"barrier for holes": {"bar": "missed, with an error in a change of 0.63 eV, where 0.5 was allowed and predicting no change gives 1.03", "least_change_taken_as_resolved": "0.65 eV"}}, "failed": {"barrier for electrons": "an error in a change of 1.63 eV, against a bar of 0.50 and 1.60 for predicting no change"}}, "known_limit": "Against 12 measured cases on GaN and SiC, ten of this method's conduction edges were within about 0.8 eV, as often high as low. MgO's was about 3 eV too low, and that of an oxide of Al and Ti 1.5 eV too high. So a change in the barrier for electrons between insulators was no better than predicting none.", "caveats": ["By our own rule, a cell is partly crystallised if its cations' strongest Bragg peak is over half a perfect crystal's. Glassy ones have 0.15 to 0.4 of it, and some lie between.", "The hybrid's gaps of these glasses can miss those of real films by about 2 eV either way. Silica's is 9.9 eV against a measured 8.9 (Afanas'ev and Stesmans, 2000), and MgO's barriers on GaN are 2.3 eV for holes and 0.1 for electrons, against a measured 1.2 and 2.8 (Supardan and colleagues, 2019)."], "against_photoemission": "This very pair wasn't compared. In the check's Al₂O₃ on GaN, the insulator's conduction edge over the channel's valence edge is 0.13 eV above the median of 3 series of measurements (whose values span 0.8 eV), and the barrier for holes is within 0.1 eV of the median of 2 series of measurements (whose values span 0.8 eV). In the check's Al₀.₆₄Ti₀.₃₆O₁.₆₈ on GaN, the insulator's conduction edge over the channel's valence edge is 1.55 eV above one group's measured value, and the barrier for holes is 0.66 eV above one group's measured value. Nitrogen moves the valence edge, and this design may miss by another amount.", "quench_ps": 14.1, "partly_crystallised": false, "strongest_bragg_peak_of_the_cations": 0.245, "barriers_ev": {"electrons": 1.381, "holes": 0.491}, "r2scan_gap_at_one_k_point_ev": 1.571, "largest_force_left_ev_angstrom": 0.052, "structure_from_learned_potential": {"lattice_angstrom": [[9.567, 5.524, 0.0], [-9.567, 5.524, 0.0], [0.0, 0.0, 45.681]], "sites_fractional": [["Ga", 0.9933, 0.4983, 0.6167], ["Ga", 0.1588, 0.8344, 0.6123], ["Ga", 0.9968, 0.9987, 0.6207], ["Ga", 0.1528, 0.3273, 0.6111], ["Ga", 0.326, 0.6693, 0.6138], ["Ga", 0.3241, 0.1637, 0.614], ["Ga", 0.4835, 0.4954, 0.614], ["Ga", 0.662, 0.829, 0.6129], ["Ga", 0.4959, 0.9998, 0.6124], ["Ga", 0.6584, 0.3369, 0.6124], ["Ga", 0.8277, 0.6661, 0.6149], ["Ga", 0.8211, 0.1627, 0.6122], ["N", 0.157, 0.6652, 0.6003], ["N", 0.3298, 0.0011, 0.5995], ["N", 0.1573, 0.1602, 0.6005], ["N", 0.3195, 0.4988, 0.5991], ["N", 0.4977, 0.8337, 0.5994], ["N", 0.4889, 0.3307, 0.5997], ["N", 0.658, 0.6592, 0.6], ["N", 0.8311, 0.9985, 0.6018], ["N", 0.6581, 0.169, 0.5994], ["N", 0.8295, 0.5006, 0.6009], ["N", 0.9916, 0.8335, 0.6006], ["N", 0.9876, 0.3318, 0.5993], ["Ga", 0.1651, 0.6659, 0.5576], ["Ga", 0.3331, 0.0006, 0.557], ["Ga", 0.1649, 0.1644, 0.5577], ["Ga", 0.3321, 0.5002, 0.5569], ["Ga", 0.4999, 0.833, 0.5569], ["Ga", 0.4982, 0.3329, 0.5571], ["Ga", 0.6659, 0.6652, 0.5574], ["Ga", 0.8346, 0.9996, 0.5583], ["Ga", 0.6656, 0.1671, 0.5567], ["Ga", 0.834, 0.5009, 0.5578], ["Ga", 0.9984, 0.834, 0.558], ["Ga", 0.9984, 0.3341, 0.557], ["N", 0.0, 0.5, 0.5433], ["N", 0.1667, 0.8333, 0.5433], ["N", 0.0, 0.0, 0.5433], ["N", 0.1667, 0.3333, 0.5433], ["N", 0.3333, 0.6667, 0.5433], ["N", 0.3333, 0.1667, 0.5433], ["N", 0.5, 0.5, 0.5433], ["N", 0.6667, 0.8333, 0.5433], ["N", 0.5, 0.0, 0.5433], ["N", 0.6667, 0.3333, 0.5433], ["N", 0.8333, 0.6667, 0.5433], ["N", 0.8333, 0.1667, 0.5433], ["Ga", 0.0, 0.5, 0.5005], ["Ga", 0.1667, 0.8333, 0.5005], ["Ga", 0.0, 0.0, 0.5005], ["Ga", 0.1667, 0.3333, 0.5005], ["Ga", 0.3333, 0.6667, 0.5005], ["Ga", 0.3333, 0.1667, 0.5005], ["Ga", 0.5, 0.5, 0.5005], ["Ga", 0.6667, 0.8333, 0.5005], ["Ga", 0.5, 0.0, 0.5005], ["Ga", 0.6667, 0.3333, 0.5005], ["Ga", 0.8333, 0.6667, 0.5005], ["Ga", 0.8333, 0.1667, 0.5005], ["N", 0.1667, 0.6667, 0.4865], ["N", 0.3333, 1.0, 0.4865], ["N", 0.1667, 0.1667, 0.4865], ["N", 0.3333, 0.5, 0.4865], ["N", 0.5, 0.8333, 0.4865], ["N", 0.5, 0.3333, 0.4865], ["N", 0.6667, 0.6667, 0.4865], ["N", 0.8333, 1.0, 0.4865], ["N", 0.6667, 0.1667, 0.4865], ["N", 0.8333, 0.5, 0.4865], ["N", 0.0, 0.8333, 0.4865], ["N", 1.0, 0.3333, 0.4865], ["Ga", 0.1667, 0.6667, 0.4436], ["Ga", 0.3333, 1.0, 0.4436], ["Ga", 0.1667, 0.1667, 0.4436], ["Ga", 0.3333, 0.5, 0.4436], ["Ga", 0.5, 0.8333, 0.4436], ["Ga", 0.5, 0.3333, 0.4436], ["Ga", 0.6667, 0.6667, 0.4436], ["Ga", 0.8333, 1.0, 0.4436], ["Ga", 0.6667, 0.1667, 0.4436], ["Ga", 0.8333, 0.5, 0.4436], ["Ga", 0.0, 0.8333, 0.4436], ["Ga", 1.0, 0.3333, 0.4436], ["N", 0.0, 0.5, 0.4296], ["N", 0.1667, 0.8333, 0.4296], ["N", 0.0, 0.0, 0.4296], ["N", 0.1667, 0.3333, 0.4296], ["N", 0.3333, 0.6667, 0.4296], ["N", 0.3333, 0.1667, 0.4296], ["N", 0.5, 0.5, 0.4296], ["N", 0.6667, 0.8333, 0.4296], ["N", 0.5, 0.0, 0.4296], ["N", 0.6667, 0.3333, 0.4296], ["N", 0.8333, 0.6667, 0.4296], ["N", 0.8333, 0.1667, 0.4296], ["Ga", 0.0, 0.5, 0.3868], ["Ga", 0.1667, 0.8333, 0.3868], ["Ga", 0.0, 0.0, 0.3868], ["Ga", 0.1667, 0.3333, 0.3868], ["Ga", 0.3333, 0.6667, 0.3868], ["Ga", 0.3333, 0.1667, 0.3868], ["Ga", 0.5, 0.5, 0.3868], ["Ga", 0.6667, 0.8333, 0.3868], ["Ga", 0.5, 0.0, 0.3868], ["Ga", 0.6667, 0.3333, 0.3868], ["Ga", 0.8333, 0.6667, 0.3868], ["Ga", 0.8333, 0.1667, 0.3868], ["N", 0.1667, 0.6667, 0.3728], ["N", 0.3333, 1.0, 0.3728], ["N", 0.1667, 0.1667, 0.3728], ["N", 0.3333, 0.5, 0.3728], ["N", 0.5, 0.8333, 0.3728], ["N", 0.5, 0.3333, 0.3728], ["N", 0.6667, 0.6667, 0.3728], ["N", 0.8333, 1.0, 0.3728], ["N", 0.6667, 0.1667, 0.3728], ["N", 0.8333, 0.5, 0.3728], ["N", 0.0, 0.8333, 0.3728], ["N", 1.0, 0.3333, 0.3728], ["H", 0.3333, 1.0, 0.3504], ["H", 0.1667, 0.1667, 0.3504], ["H", 0.3333, 0.5, 0.3504], ["H", 0.5, 0.8333, 0.3504], ["H", 0.6667, 0.6667, 0.3504], ["H", 0.6667, 0.1667, 0.3504], ["H", 0.8333, 0.5, 0.3504], ["H", 0.0, 0.8333, 0.3504], ["H", 1.0, 0.3333, 0.3504], ["Ga", 0.0076, 0.5048, 0.0061], ["Ga", 0.1716, 0.8366, 0.0011], ["Ga", 0.0016, 0.9987, 0.0002], ["Ga", 0.1756, 0.3365, 0.9996], ["Ga", 0.3369, 0.6713, 0.0001], ["Ga", 0.3436, 0.1692, 0.998], ["Ga", 0.507, 0.502, 0.0009], ["Ga", 0.6672, 0.8323, 0.0008], ["Ga", 0.5011, 0.9988, 0.0008], ["Ga", 0.6785, 0.338, 0.9998], ["Ga", 0.8442, 0.6685, 0.0009], ["Ga", 0.8378, 0.1691, 0.9975], ["N", 0.1758, 0.6745, 0.0162], ["N", 0.3364, 0.0038, 0.0146], ["N", 0.1721, 0.1667, 0.0117], ["N", 0.3405, 0.5038, 0.014], ["N", 0.5047, 0.8348, 0.0147], ["N", 0.5073, 0.336, 0.0136], ["N", 0.675, 0.6692, 0.0134], ["N", 0.8354, 0.0004, 0.0131], ["N", 0.6703, 0.1667, 0.0134], ["N", 0.8389, 0.5034, 0.0165], ["N", 0.0057, 0.8369, 0.0148], ["N", 0.0062, 0.3323, 0.014], ["Ga", 0.169, 0.6689, 0.0581], ["Ga", 0.3338, 0.001, 0.0569], ["Ga", 0.168, 0.1667, 0.056], ["Ga", 0.3341, 0.5006, 0.0568], ["Ga", 0.5004, 0.8336, 0.0572], ["Ga", 0.5009, 0.3332, 0.0565], ["Ga", 0.6678, 0.667, 0.0568], ["Ga", 0.8335, 0.0005, 0.0564], ["Ga", 0.6674, 0.1668, 0.0563], ["Ga", 0.8328, 0.5002, 0.0582], ["Ga", 0.0008, 0.8338, 0.0572], ["Ga", 0.0004, 0.3315, 0.0569], ["N", 0.0, 0.5, 0.0709], ["N", 0.1667, 0.8333, 0.0709], ["N", 0.0, 0.0, 0.0709], ["N", 0.1667, 0.3333, 0.0709], ["N", 0.3333, 0.6667, 0.0709], ["N", 0.3333, 0.1667, 0.0709], ["N", 0.5, 0.5, 0.0709], ["N", 0.6667, 0.8333, 0.0709], ["N", 0.5, 0.0, 0.0709], ["N", 0.6667, 0.3333, 0.0709], ["N", 0.8333, 0.6667, 0.0709], ["N", 0.8333, 0.1667, 0.0709], ["Ga", 0.0, 0.5, 0.1137], ["Ga", 0.1667, 0.8333, 0.1137], ["Ga", 0.0, 0.0, 0.1137], ["Ga", 0.1667, 0.3333, 0.1137], ["Ga", 0.3333, 0.6667, 0.1137], ["Ga", 0.3333, 0.1667, 0.1137], ["Ga", 0.5, 0.5, 0.1137], ["Ga", 0.6667, 0.8333, 0.1137], ["Ga", 0.5, 0.0, 0.1137], ["Ga", 0.6667, 0.3333, 0.1137], ["Ga", 0.8333, 0.6667, 0.1137], ["Ga", 0.8333, 0.1667, 0.1137], ["N", 0.1667, 0.6667, 0.1277], ["N", 0.3333, 1.0, 0.1277], ["N", 0.1667, 0.1667, 0.1277], ["N", 0.3333, 0.5, 0.1277], ["N", 0.5, 0.8333, 0.1277], ["N", 0.5, 0.3333, 0.1277], ["N", 0.6667, 0.6667, 0.1277], ["N", 0.8333, 1.0, 0.1277], ["N", 0.6667, 0.1667, 0.1277], ["N", 0.8333, 0.5, 0.1277], ["N", 0.0, 0.8333, 0.1277], ["N", 1.0, 0.3333, 0.1277], ["Ga", 0.1667, 0.6667, 0.1706], ["Ga", 0.3333, 1.0, 0.1706], ["Ga", 0.1667, 0.1667, 0.1706], ["Ga", 0.3333, 0.5, 0.1706], ["Ga", 0.5, 0.8333, 0.1706], ["Ga", 0.5, 0.3333, 0.1706], ["Ga", 0.6667, 0.6667, 0.1706], ["Ga", 0.8333, 1.0, 0.1706], ["Ga", 0.6667, 0.1667, 0.1706], ["Ga", 0.8333, 0.5, 0.1706], ["Ga", 0.0, 0.8333, 0.1706], ["Ga", 1.0, 0.3333, 0.1706], ["N", 0.0, 0.5, 0.1846], ["N", 0.1667, 0.8333, 0.1846], ["N", 0.0, 0.0, 0.1846], ["N", 0.1667, 0.3333, 0.1846], ["N", 0.3333, 0.6667, 0.1846], ["N", 0.3333, 0.1667, 0.1846], ["N", 0.5, 0.5, 0.1846], ["N", 0.6667, 0.8333, 0.1846], ["N", 0.5, 0.0, 0.1846], ["N", 0.6667, 0.3333, 0.1846], ["N", 0.8333, 0.6667, 0.1846], ["N", 0.8333, 0.1667, 0.1846], ["Ga", 0.0, 0.5, 0.2274], ["Ga", 0.1667, 0.8333, 0.2274], ["Ga", 0.0, 0.0, 0.2274], ["Ga", 0.1667, 0.3333, 0.2274], ["Ga", 0.3333, 0.6667, 0.2274], ["Ga", 0.3333, 0.1667, 0.2274], ["Ga", 0.5, 0.5, 0.2274], ["Ga", 0.6667, 0.8333, 0.2274], ["Ga", 0.5, 0.0, 0.2274], ["Ga", 0.6667, 0.3333, 0.2274], ["Ga", 0.8333, 0.6667, 0.2274], ["Ga", 0.8333, 0.1667, 0.2274], ["N", 0.1667, 0.6667, 0.2414], ["N", 0.3333, 1.0, 0.2414], ["N", 0.1667, 0.1667, 0.2414], ["N", 0.3333, 0.5, 0.2414], ["N", 0.5, 0.8333, 0.2414], ["N", 0.5, 0.3333, 0.2414], ["N", 0.6667, 0.6667, 0.2414], ["N", 0.8333, 1.0, 0.2414], ["N", 0.6667, 0.1667, 0.2414], ["N", 0.8333, 0.5, 0.2414], ["N", 0.0, 0.8333, 0.2414], ["N", 1.0, 0.3333, 0.2414], ["H", 0.3333, 1.0, 0.2638], ["H", 0.1667, 0.1667, 0.2638], ["H", 0.3333, 0.5, 0.2638], ["H", 0.5, 0.8333, 0.2638], ["H", 0.6667, 0.6667, 0.2638], ["H", 0.6667, 0.1667, 0.2638], ["H", 0.8333, 0.5, 0.2638], ["H", 0.0, 0.8333, 0.2638], ["H", 1.0, 0.3333, 0.2638], ["Al", 0.012, 0.3771, 0.8848], ["Hf", 0.8154, 0.5009, 0.6826], ["Al", 0.1572, 0.4929, 0.8203], ["N", 0.454, 0.3251, 0.8254], ["N", 0.1522, 0.1734, 0.7143], ["O", 0.3366, 0.9923, 0.6955], ["O", 0.7181, 0.5746, 0.7077], ["O", 0.5217, 0.6577, 0.7616], ["O", 0.0498, 0.8824, 0.8145], ["O", 0.4527, 0.9726, 0.9617], ["N", 0.8793, 0.2424, 0.8636], ["N", 0.4397, 0.4758, 0.6549], ["N", 0.6081, 0.0433, 0.7152], ["Al", 0.6147, 0.4388, 0.9403], ["Al", 0.8175, 0.8205, 0.6716], ["Al", 0.6383, 0.6805, 0.8373], ["Hf", 0.8428, 0.6387, 0.8805], ["O", 0.6855, 0.2474, 0.8004], ["O", 0.7841, 0.8743, 0.7081], ["O", 0.3388, 0.0594, 0.7508], ["Hf", 0.3353, 0.5142, 0.8732], ["N", 0.1763, 0.4445, 0.6986], ["Hf", 0.5488, 0.5442, 0.7262], ["Hf", 0.2885, 0.2908, 0.924], ["Al", 0.3044, 0.8259, 0.9411], ["O", 0.6462, 0.8144, 0.9576], ["O", 0.0263, 0.6827, 0.8505], ["O", 0.2037, 0.727, 0.697], ["Al", 0.1743, 0.8602, 0.8357], ["O", 0.0524, 0.0904, 0.8627], ["N", 0.3385, 0.6938, 0.6549], ["O", 0.4919, 0.339, 0.9138], ["N", 0.8359, 0.1562, 0.9563], ["O", 0.626, 0.5858, 0.8059], ["Al", 0.014, 0.8348, 0.9427], ["Al", 0.1694, 0.9846, 0.6771], ["Hf", 0.3206, 0.2336, 0.7432], ["O", 0.092, 0.278, 0.6502], ["O", 0.7897, 0.8412, 0.8332], ["O", 0.5009, 0.0002, 0.6538], ["O", 0.1979, 0.684, 0.9135], ["Al", 0.3306, 0.8589, 0.6698], ["N", 0.3374, 0.6776, 0.9585], ["O", 0.5274, 0.523, 0.9585], ["N", 0.5222, 0.1681, 0.8656], ["O", 0.7936, 0.1705, 0.6528], ["Al", 0.1728, 0.5796, 0.6764], ["O", 0.888, 0.6749, 0.9606], ["N", 0.5041, 0.6775, 0.7057], ["O", 0.0722, 0.8834, 0.7147], ["O", 0.8346, 0.5447, 0.7878], ["Al", 0.9139, 0.9191, 0.8041], ["Hf", 0.1494, 0.9168, 0.774], ["O", 0.2264, 0.0126, 0.8602], ["N", 0.9396, 0.4234, 0.917], ["N", 0.1108, 0.7132, 0.7604], ["N", 0.997, 0.9667, 0.6623], ["O", 0.4562, 0.6203, 0.8376], ["O", 0.1658, 0.8429, 0.9595], ["O", 0.9111, 0.2092, 0.7037], ["O", 0.6547, 0.6066, 0.8701], ["N", 0.7539, 0.4456, 0.8465], ["Hf", 0.8015, 0.1325, 0.7879], ["O", 0.193, 0.8707, 0.6517], ["O", 0.0109, 0.4854, 0.8046], ["N", 0.9481, 0.1002, 0.8102], ["O", 0.2889, 0.615, 0.7949], ["O", 0.4962, 0.3993, 0.7653], ["Hf", 0.4155, 0.5164, 0.7943], ["Hf", 0.8145, 0.9817, 0.9387], ["Hf", 0.2487, 0.2173, 0.8388], ["Hf", 0.2441, 0.3227, 0.6808], ["O", 0.1586, 0.3793, 0.9051], ["O", 0.6578, 0.7922, 0.6534], ["Al", 0.9588, 0.2979, 0.6686], ["Hf", 0.9664, 0.9918, 0.7269], ["Hf", 0.6251, 0.3992, 0.799], ["O", 0.3465, 0.9689, 0.9139], ["O", 0.4075, 0.8493, 0.7497], ["N", 0.1557, 0.524, 0.8604], ["N", 0.7174, 0.3725, 0.9597], ["O", 0.8024, 0.9733, 0.8967], ["N", 0.2104, 0.3592, 0.8178], ["O", 0.3813, 0.1922, 0.9576], ["O", 0.7115, 0.9617, 0.7663], ["O", 0.2373, 0.3627, 0.7613], ["O", 0.2691, 0.873, 0.8029], ["Al", 0.4887, 0.6604, 0.9451], ["O", 0.9373, 0.5551, 0.7202], ["Al", 0.4265, 0.9965, 0.7277], ["Hf", 0.8554, 0.0532, 0.8548], ["O", 0.7607, 0.5333, 0.9156], ["Al", 0.2803, 0.7513, 0.7772], ["Al", 0.0829, 0.7267, 0.7212], ["O", 0.6211, 0.1613, 0.9191], ["Al", 0.947, 0.5183, 0.763], ["N", 0.8908, 0.3251, 0.7546], ["Al", 0.091, 0.992, 0.8872], ["Al", 0.8845, 0.5219, 0.944], ["Al", 0.467, 0.1085, 0.9377], ["Al", 0.7736, 0.2177, 0.7238], ["O", 0.0247, 0.5285, 0.9665], ["O", 0.9827, 0.1436, 0.7569], ["N", 0.43, 0.3461, 0.7067], ["N", 0.9899, 0.4806, 0.6594], ["Al", 0.4834, 0.659, 0.667], ["O", 0.8296, 0.6676, 0.6567], ["O", 0.6403, 0.3624, 0.6531], ["Hf", 0.7016, 0.2213, 0.845], ["N", 0.3301, 0.3289, 0.8758], ["Hf", 0.5401, 0.36, 0.8681], ["Hf", 0.5827, 0.8411, 0.7339], ["Hf", 0.0699, 0.3281, 0.7334], ["Al", 0.91, 0.5424, 0.8231], ["Al", 0.1675, 0.68, 0.8757], ["O", 0.206, 0.3612, 0.9587], ["O", 0.4314, 0.6002, 0.9097], ["Al", 0.4857, 0.3428, 0.6681], ["O", 0.6958, 0.0465, 0.8277], ["N", 0.9856, 0.8159, 0.9023], ["Al", 0.6426, 0.1193, 0.676], ["O", 0.2072, 0.1312, 0.7859], ["O", 0.1619, 0.0997, 0.9175], ["O", 0.9643, 0.9529, 0.9592], ["O", 0.2955, 0.8351, 0.86], ["O", 0.7238, 0.294, 0.6957], ["Al", 0.7783, 0.2621, 0.9355], ["Hf", 0.1518, 0.5022, 0.9392], ["Al", 0.1076, 0.2177, 0.7884], ["O", 0.3204, 0.1807, 0.6565], ["O", 0.9512, 0.893, 0.7662], ["Al", 0.3761, 0.0049, 0.8766]]}, "structure_after_r2scan": {"lattice_angstrom": [[9.567, 5.524, 0.0], [-9.567, 5.524, 0.0], [0.0, 0.0, 45.681]], "sites_fractional": [["Ga", 0.995, 0.4976, 0.6167], ["Ga", 0.1598, 0.8336, 0.6124], ["Ga", 0.9989, 0.9985, 0.6203], ["Ga", 0.1533, 0.3264, 0.6109], ["Ga", 0.3275, 0.6687, 0.6139], ["Ga", 0.3264, 0.1644, 0.614], ["Ga", 0.4847, 0.495, 0.6141], ["Ga", 0.6633, 0.8287, 0.6131], ["Ga", 0.4967, 0.9991, 0.6127], ["Ga", 0.6599, 0.3368, 0.6126], ["Ga", 0.8287, 0.6654, 0.6149], ["Ga", 0.8223, 0.1625, 0.6125], ["N", 0.1587, 0.665, 0.6003], ["N", 0.3308, 0.0008, 0.5997], ["N", 0.1595, 0.1604, 0.6003], ["N", 0.3202, 0.498, 0.5992], ["N", 0.499, 0.8336, 0.5995], ["N", 0.4912, 0.3312, 0.5996], ["N", 0.6592, 0.6592, 0.5999], ["N", 0.8319, 0.9985, 0.6018], ["N", 0.659, 0.1685, 0.5996], ["N", 0.8308, 0.5002, 0.6009], ["N", 0.9929, 0.8327, 0.6004], ["N", 0.9882, 0.331, 0.5992], ["Ga", 0.1652, 0.6659, 0.5577], ["Ga", 0.3333, 0.0006, 0.5571], ["Ga", 0.1651, 0.1643, 0.5577], ["Ga", 0.3321, 0.5002, 0.557], ["Ga", 0.5001, 0.8332, 0.5571], ["Ga", 0.4984, 0.3331, 0.5572], ["Ga", 0.6661, 0.6652, 0.5575], ["Ga", 0.8346, 0.9996, 0.5583], ["Ga", 0.6656, 0.167, 0.5569], ["Ga", 0.8342, 0.5009, 0.5579], ["Ga", 0.9986, 0.8338, 0.558], ["Ga", 0.9984, 0.334, 0.557], ["N", 0.0, 0.5, 0.5433], ["N", 0.1667, 0.8333, 0.5433], ["N", 0.0, 0.0, 0.5433], ["N", 0.1667, 0.3333, 0.5433], ["N", 0.3333, 0.6667, 0.5433], ["N", 0.3333, 0.1667, 0.5433], ["N", 0.5, 0.5, 0.5433], ["N", 0.6667, 0.8333, 0.5433], ["N", 0.5, 0.0, 0.5433], ["N", 0.6667, 0.3333, 0.5433], ["N", 0.8333, 0.6667, 0.5433], ["N", 0.8333, 0.1667, 0.5433], ["Ga", 0.0, 0.5, 0.5005], ["Ga", 0.1667, 0.8333, 0.5005], ["Ga", 0.0, 0.0, 0.5005], ["Ga", 0.1667, 0.3333, 0.5005], ["Ga", 0.3333, 0.6667, 0.5005], ["Ga", 0.3333, 0.1667, 0.5005], ["Ga", 0.5, 0.5, 0.5005], ["Ga", 0.6667, 0.8333, 0.5005], ["Ga", 0.5, 0.0, 0.5005], ["Ga", 0.6667, 0.3333, 0.5005], ["Ga", 0.8333, 0.6667, 0.5005], ["Ga", 0.8333, 0.1667, 0.5005], ["N", 0.1667, 0.6667, 0.4865], ["N", 0.3333, 1.0, 0.4865], ["N", 0.1667, 0.1667, 0.4865], ["N", 0.3333, 0.5, 0.4865], ["N", 0.5, 0.8333, 0.4865], ["N", 0.5, 0.3333, 0.4865], ["N", 0.6667, 0.6667, 0.4865], ["N", 0.8333, 1.0, 0.4865], ["N", 0.6667, 0.1667, 0.4865], ["N", 0.8333, 0.5, 0.4865], ["N", 0.0, 0.8333, 0.4865], ["N", 1.0, 0.3333, 0.4865], ["Ga", 0.1667, 0.6667, 0.4436], ["Ga", 0.3333, 1.0, 0.4436], ["Ga", 0.1667, 0.1667, 0.4436], ["Ga", 0.3333, 0.5, 0.4436], ["Ga", 0.5, 0.8333, 0.4436], ["Ga", 0.5, 0.3333, 0.4436], ["Ga", 0.6667, 0.6667, 0.4436], ["Ga", 0.8333, 1.0, 0.4436], ["Ga", 0.6667, 0.1667, 0.4436], ["Ga", 0.8333, 0.5, 0.4436], ["Ga", 0.0, 0.8333, 0.4436], ["Ga", 1.0, 0.3333, 0.4436], ["N", 0.0, 0.5, 0.4296], ["N", 0.1667, 0.8333, 0.4296], ["N", 0.0, 0.0, 0.4296], ["N", 0.1667, 0.3333, 0.4296], ["N", 0.3333, 0.6667, 0.4296], ["N", 0.3333, 0.1667, 0.4296], ["N", 0.5, 0.5, 0.4296], ["N", 0.6667, 0.8333, 0.4296], ["N", 0.5, 0.0, 0.4296], ["N", 0.6667, 0.3333, 0.4296], ["N", 0.8333, 0.6667, 0.4296], ["N", 0.8333, 0.1667, 0.4296], ["Ga", 0.0, 0.5, 0.3868], ["Ga", 0.1667, 0.8333, 0.3868], ["Ga", 0.0, 0.0, 0.3868], ["Ga", 0.1667, 0.3333, 0.3868], ["Ga", 0.3333, 0.6667, 0.3868], ["Ga", 0.3333, 0.1667, 0.3868], ["Ga", 0.5, 0.5, 0.3868], ["Ga", 0.6667, 0.8333, 0.3868], ["Ga", 0.5, 0.0, 0.3868], ["Ga", 0.6667, 0.3333, 0.3868], ["Ga", 0.8333, 0.6667, 0.3868], ["Ga", 0.8333, 0.1667, 0.3868], ["N", 0.1667, 0.6667, 0.3728], ["N", 0.3333, 1.0, 0.3728], ["N", 0.1667, 0.1667, 0.3728], ["N", 0.3333, 0.5, 0.3728], ["N", 0.5, 0.8333, 0.3728], ["N", 0.5, 0.3333, 0.3728], ["N", 0.6667, 0.6667, 0.3728], ["N", 0.8333, 1.0, 0.3728], ["N", 0.6667, 0.1667, 0.3728], ["N", 0.8333, 0.5, 0.3728], ["N", 0.0, 0.8333, 0.3728], ["N", 1.0, 0.3333, 0.3728], ["H", 0.3333, 1.0, 0.3504], ["H", 0.1667, 0.1667, 0.3504], ["H", 0.3333, 0.5, 0.3504], ["H", 0.5, 0.8333, 0.3504], ["H", 0.6667, 0.6667, 0.3504], ["H", 0.6667, 0.1667, 0.3504], ["H", 0.8333, 0.5, 0.3504], ["H", 0.0, 0.8333, 0.3504], ["H", 1.0, 0.3333, 0.3504], ["Ga", 0.0081, 0.5041, 0.0058], ["Ga", 0.1726, 0.8362, 0.0009], ["Ga", 0.0023, 0.9976, 0.0002], ["Ga", 0.1761, 0.336, 0.9994], ["Ga", 0.3378, 0.6704, 0.9999], ["Ga", 0.3443, 0.1684, 0.998], ["Ga", 0.5075, 0.5009, 0.0007], ["Ga", 0.668, 0.8317, 0.0005], ["Ga", 0.5015, 0.9979, 0.0007], ["Ga", 0.6794, 0.3374, 0.9996], ["Ga", 0.8452, 0.668, 0.0007], ["Ga", 0.8389, 0.1684, 0.9972], ["N", 0.1765, 0.674, 0.016], ["N", 0.3371, 0.003, 0.0147], ["N", 0.1728, 0.1661, 0.0118], ["N", 0.3414, 0.503, 0.0141], ["N", 0.5056, 0.8342, 0.0147], ["N", 0.5081, 0.3356, 0.0136], ["N", 0.6757, 0.6686, 0.0133], ["N", 0.8361, 0.9994, 0.0131], ["N", 0.6711, 0.166, 0.0133], ["N", 0.8399, 0.5033, 0.0164], ["N", 0.0067, 0.8362, 0.0148], ["N", 0.007, 0.3319, 0.0141], ["Ga", 0.169, 0.6689, 0.0578], ["Ga", 0.3337, 0.0008, 0.0569], ["Ga", 0.168, 0.1667, 0.0559], ["Ga", 0.3342, 0.5007, 0.0567], ["Ga", 0.5004, 0.8335, 0.057], ["Ga", 0.501, 0.3333, 0.0564], ["Ga", 0.668, 0.667, 0.0567], ["Ga", 0.8334, 0.0003, 0.0563], ["Ga", 0.6674, 0.1666, 0.0561], ["Ga", 0.8329, 0.5002, 0.058], ["Ga", 0.001, 0.8336, 0.0572], ["Ga", 0.0004, 0.3315, 0.0568], ["N", 0.0, 0.5, 0.0709], ["N", 0.1667, 0.8333, 0.0709], ["N", 0.0, 0.0, 0.0709], ["N", 0.1667, 0.3333, 0.0709], ["N", 0.3333, 0.6667, 0.0709], ["N", 0.3333, 0.1667, 0.0709], ["N", 0.5, 0.5, 0.0709], ["N", 0.6667, 0.8333, 0.0709], ["N", 0.5, 0.0, 0.0709], ["N", 0.6667, 0.3333, 0.0709], ["N", 0.8333, 0.6667, 0.0709], ["N", 0.8333, 0.1667, 0.0709], ["Ga", 0.0, 0.5, 0.1137], ["Ga", 0.1667, 0.8333, 0.1137], ["Ga", 0.0, 0.0, 0.1137], ["Ga", 0.1667, 0.3333, 0.1137], ["Ga", 0.3333, 0.6667, 0.1137], ["Ga", 0.3333, 0.1667, 0.1137], ["Ga", 0.5, 0.5, 0.1137], ["Ga", 0.6667, 0.8333, 0.1137], ["Ga", 0.5, 0.0, 0.1137], ["Ga", 0.6667, 0.3333, 0.1137], ["Ga", 0.8333, 0.6667, 0.1137], ["Ga", 0.8333, 0.1667, 0.1137], ["N", 0.1667, 0.6667, 0.1277], ["N", 0.3333, 1.0, 0.1277], ["N", 0.1667, 0.1667, 0.1277], ["N", 0.3333, 0.5, 0.1277], ["N", 0.5, 0.8333, 0.1277], ["N", 0.5, 0.3333, 0.1277], ["N", 0.6667, 0.6667, 0.1277], ["N", 0.8333, 1.0, 0.1277], ["N", 0.6667, 0.1667, 0.1277], ["N", 0.8333, 0.5, 0.1277], ["N", 0.0, 0.8333, 0.1277], ["N", 1.0, 0.3333, 0.1277], ["Ga", 0.1667, 0.6667, 0.1706], ["Ga", 0.3333, 1.0, 0.1706], ["Ga", 0.1667, 0.1667, 0.1706], ["Ga", 0.3333, 0.5, 0.1706], ["Ga", 0.5, 0.8333, 0.1706], ["Ga", 0.5, 0.3333, 0.1706], ["Ga", 0.6667, 0.6667, 0.1706], ["Ga", 0.8333, 1.0, 0.1706], ["Ga", 0.6667, 0.1667, 0.1706], ["Ga", 0.8333, 0.5, 0.1706], ["Ga", 0.0, 0.8333, 0.1706], ["Ga", 1.0, 0.3333, 0.1706], ["N", 0.0, 0.5, 0.1846], ["N", 0.1667, 0.8333, 0.1846], ["N", 0.0, 0.0, 0.1846], ["N", 0.1667, 0.3333, 0.1846], ["N", 0.3333, 0.6667, 0.1846], ["N", 0.3333, 0.1667, 0.1846], ["N", 0.5, 0.5, 0.1846], ["N", 0.6667, 0.8333, 0.1846], ["N", 0.5, 0.0, 0.1846], ["N", 0.6667, 0.3333, 0.1846], ["N", 0.8333, 0.6667, 0.1846], ["N", 0.8333, 0.1667, 0.1846], ["Ga", 0.0, 0.5, 0.2274], ["Ga", 0.1667, 0.8333, 0.2274], ["Ga", 0.0, 0.0, 0.2274], ["Ga", 0.1667, 0.3333, 0.2274], ["Ga", 0.3333, 0.6667, 0.2274], ["Ga", 0.3333, 0.1667, 0.2274], ["Ga", 0.5, 0.5, 0.2274], ["Ga", 0.6667, 0.8333, 0.2274], ["Ga", 0.5, 0.0, 0.2274], ["Ga", 0.6667, 0.3333, 0.2274], ["Ga", 0.8333, 0.6667, 0.2274], ["Ga", 0.8333, 0.1667, 0.2274], ["N", 0.1667, 0.6667, 0.2414], ["N", 0.3333, 1.0, 0.2414], ["N", 0.1667, 0.1667, 0.2414], ["N", 0.3333, 0.5, 0.2414], ["N", 0.5, 0.8333, 0.2414], ["N", 0.5, 0.3333, 0.2414], ["N", 0.6667, 0.6667, 0.2414], ["N", 0.8333, 1.0, 0.2414], ["N", 0.6667, 0.1667, 0.2414], ["N", 0.8333, 0.5, 0.2414], ["N", 0.0, 0.8333, 0.2414], ["N", 1.0, 0.3333, 0.2414], ["H", 0.3333, 1.0, 0.2638], ["H", 0.1667, 0.1667, 0.2638], ["H", 0.3333, 0.5, 0.2638], ["H", 0.5, 0.8333, 0.2638], ["H", 0.6667, 0.6667, 0.2638], ["H", 0.6667, 0.1667, 0.2638], ["H", 0.8333, 0.5, 0.2638], ["H", 0.0, 0.8333, 0.2638], ["H", 1.0, 0.3333, 0.2638], ["Al", 0.0154, 0.3771, 0.8843], ["Hf", 0.8201, 0.5001, 0.6826], ["Al", 0.1621, 0.4925, 0.8202], ["N", 0.4578, 0.3256, 0.8254], ["N", 0.1542, 0.1682, 0.7147], ["O", 0.3343, 0.9875, 0.6958], ["O", 0.7212, 0.5724, 0.7077], ["O", 0.5248, 0.657, 0.7617], ["O", 0.057, 0.884, 0.8151], ["O", 0.4535, 0.9712, 0.9618], ["N", 0.8831, 0.2408, 0.8633], ["N", 0.4432, 0.4765, 0.6549], ["N", 0.6096, 0.0423, 0.7152], ["Al", 0.6144, 0.4348, 0.9402], ["Al", 0.8204, 0.8202, 0.6716], ["Al", 0.6446, 0.6794, 0.8371], ["Hf", 0.8478, 0.6342, 0.8807], ["O", 0.6893, 0.2466, 0.7995], ["O", 0.7872, 0.8723, 0.7081], ["O", 0.3425, 0.0581, 0.7508], ["Hf", 0.3396, 0.5135, 0.8728], ["N", 0.1769, 0.4368, 0.6975], ["Hf", 0.5527, 0.5425, 0.7263], ["Hf", 0.2896, 0.2883, 0.9236], ["Al", 0.3071, 0.825, 0.9408], ["O", 0.6482, 0.8137, 0.9576], ["O", 0.0315, 0.6816, 0.8506], ["O", 0.2062, 0.7228, 0.6975], ["Al", 0.1799, 0.8595, 0.8361], ["O", 0.056, 0.088, 0.863], ["N", 0.3413, 0.6933, 0.6551], ["O", 0.493, 0.3327, 0.9138], ["N", 0.8413, 0.1564, 0.9561], ["O", 0.6316, 0.5857, 0.8057], ["Al", 0.0166, 0.834, 0.9426], ["Al", 0.1623, 0.9718, 0.6779], ["Hf", 0.3249, 0.2321, 0.7432], ["O", 0.0911, 0.274, 0.6496], ["O", 0.7951, 0.8406, 0.8331], ["O", 0.5018, 0.9999, 0.6541], ["O", 0.2027, 0.6836, 0.9135], ["Al", 0.332, 0.8565, 0.6702], ["N", 0.3392, 0.6756, 0.9583], ["O", 0.5284, 0.5207, 0.9585], ["N", 0.5283, 0.1679, 0.8651], ["O", 0.7956, 0.1712, 0.653], ["Al", 0.1764, 0.5767, 0.6766], ["O", 0.8919, 0.6743, 0.9608], ["N", 0.5071, 0.675, 0.706], ["O", 0.0673, 0.8762, 0.7138], ["O", 0.8398, 0.5451, 0.7879], ["Al", 0.9208, 0.9191, 0.8045], ["Hf", 0.1562, 0.9176, 0.7748], ["O", 0.2317, 0.0114, 0.8606], ["N", 0.942, 0.4256, 0.9161], ["N", 0.1159, 0.7128, 0.7605], ["N", 0.9995, 0.9658, 0.6616], ["O", 0.4627, 0.6193, 0.8379], ["O", 0.168, 0.8411, 0.9595], ["O", 0.9133, 0.2057, 0.704], ["O", 0.6624, 0.6056, 0.8698], ["N", 0.7585, 0.4438, 0.8463], ["Hf", 0.8081, 0.1309, 0.7876], ["O", 0.1924, 0.8649, 0.6519], ["O", 0.0163, 0.4858, 0.8044], ["N", 0.9548, 0.0999, 0.8103], ["O", 0.2943, 0.6154, 0.7951], ["O", 0.5008, 0.3982, 0.7651], ["Hf", 0.4201, 0.5145, 0.7945], ["Hf", 0.8178, 0.9807, 0.9385], ["Hf", 0.2518, 0.2159, 0.8386], ["Hf", 0.2418, 0.3096, 0.6803], ["O", 0.1611, 0.3782, 0.905], ["O", 0.6606, 0.7918, 0.6533], ["Al", 0.9619, 0.2966, 0.6691], ["Hf", 0.9661, 0.9909, 0.7279], ["Hf", 0.6296, 0.3987, 0.7987], ["O", 0.3497, 0.9685, 0.9138], ["O", 0.4111, 0.8482, 0.7498], ["N", 0.1597, 0.5231, 0.8602], ["N", 0.7191, 0.3711, 0.9596], ["O", 0.8039, 0.9712, 0.8969], ["N", 0.2153, 0.3594, 0.8177], ["O", 0.3838, 0.1907, 0.958], ["O", 0.7222, 0.9615, 0.7653], ["O", 0.242, 0.3619, 0.7611], ["O", 0.2739, 0.8719, 0.8032], ["Al", 0.4909, 0.6588, 0.9448], ["O", 0.9402, 0.553, 0.7204], ["Al", 0.4282, 0.9941, 0.7276], ["Hf", 0.8605, 0.0527, 0.8548], ["O", 0.7611, 0.5334, 0.9161], ["Al", 0.2853, 0.751, 0.7775], ["Al", 0.0853, 0.7246, 0.7215], ["O", 0.6239, 0.1574, 0.9197], ["Al", 0.9519, 0.5182, 0.7632], ["N", 0.8963, 0.3255, 0.7545], ["Al", 0.0957, 0.9903, 0.8873], ["Al", 0.8859, 0.5211, 0.9439], ["Al", 0.4691, 0.1076, 0.9377], ["Al", 0.7767, 0.216, 0.7241], ["O", 0.0246, 0.5234, 0.9663], ["O", 0.9873, 0.1457, 0.7574], ["N", 0.4325, 0.3452, 0.7068], ["N", 0.9931, 0.4797, 0.6593], ["Al", 0.486, 0.6577, 0.6673], ["O", 0.8322, 0.6669, 0.6565], ["O", 0.6445, 0.3635, 0.6533], ["Hf", 0.7066, 0.22, 0.8441], ["N", 0.334, 0.328, 0.876], ["Hf", 0.5439, 0.3583, 0.868], ["Hf", 0.584, 0.8372, 0.7343], ["Hf", 0.0744, 0.328, 0.7333], ["Al", 0.915, 0.5414, 0.8229], ["Al", 0.1733, 0.6797, 0.8757], ["O", 0.2078, 0.3608, 0.9588], ["O", 0.4371, 0.6006, 0.9093], ["Al", 0.4904, 0.346, 0.6683], ["O", 0.7023, 0.0454, 0.8272], ["N", 0.9889, 0.8137, 0.9023], ["Al", 0.6444, 0.1191, 0.6762], ["O", 0.213, 0.1315, 0.7859], ["O", 0.1629, 0.0975, 0.9178], ["O", 0.9658, 0.9508, 0.9596], ["O", 0.3019, 0.8346, 0.8601], ["O", 0.7282, 0.2933, 0.696], ["Al", 0.7823, 0.2614, 0.935], ["Hf", 0.1527, 0.5004, 0.9388], ["Al", 0.1139, 0.2188, 0.7883], ["O", 0.3261, 0.1844, 0.6558], ["O", 0.9583, 0.8932, 0.7667], ["Al", 0.3824, 0.0049, 0.8765]]}, "definitions": "The barrier for holes is the channel's valence edge less the insulator's, and that for electrons is the insulator's conduction edge less the channel's. By our own rule, the glass's valence edge passes over one filled level for every 20 anions, which in oxides usually puts it 0.2 to 0.7 eV under the highest, and with nitrogen can put it further. Its conduction edge passes over up to as many empty levels that are spread over fewer than ten atoms.", "run_times": ["r²SCAN and HSE06 on the channel's crystal (4 atoms): 11 s on 16 vCPUs (Intel Xeon).", "melt, quench and vibrations of the glass with PET-MAD, 6 runs (119 atoms): 1,977 to 2,906 s each on 4 vCPUs (AMD EPYC).", "r²SCAN relaxation of the glass in the DFT code, 6 runs (119 atoms): 274 to 944 s each on 16 vCPUs (Intel Xeon).", "levels of the glass in the DFT code, once with HSE06 and twice with dielectric-dependent PBE0, 6 runs (119 atoms): 588 to 888 s each on 16 vCPUs (Intel Xeon).", "melt and quench of the insulator on the channel with PET-MAD, 10 runs (300 atoms): 1,550 to 3,020 s each on 16 vCPUs (AMD EPYC).", "r²SCAN relaxation of the stack in the DFT code, 10 runs (390 atoms): 512 to 1,685 s each on 16 vCPUs (Intel Xeon)."]}